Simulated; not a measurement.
{"formula": "MoMn4Ir", "space_group": "F-43m", "property": "optical response and colour of a metal", "method": {"name": "r²SCAN", "program": "dft", "known_error": "In our tests on 21 metals, its reflectance near 633 nm missed the measured one by 4 percentage points in the median, but by 19 to 28 in copper, TiN and AuAl₂, and in an earlier test by 38 in VN."}, "notes": ["The spectrum is that of independent particles, without local fields or spin–orbit coupling. The free electrons' damping isn't calculated, but taken as 0.1 eV. The transitions between bands are smeared by 0.1 eV, and their lifetimes, which would smooth peaks and dips, are left out.", "A reflectance is a flat surface's at normal incidence, and the colour is that of its mirror reflection in daylight. They and ε are means over polarisations. The film is free-standing and has that mean ε, and the sunlight is AM1.5G. The sphere is far smaller than the wavelength, and a value for a range is a mean over photon energy.", "These are the figures of the magnetic order that is given, and can change much with that order. The plasma energy and colour can be far off if the moments are false. Its magnetic order, with its orbitals, has less symmetry than the structure, and so adds to any difference between polarisations. Domains, or warmth, would average that part out.", "The lowest plasmon is taken as the first energy at which ε₁ rises through zero with an ε₂ under 2, or under 5 if that zero is sharp. The strongest peak of energy loss can lie far higher. Over 8 eV ε₁ often grazes zero, so the plasmon can be many eV wide, and another zero could have counted. Its energy hasn't been tested against measurement.", "The remaining notes are on the crystal's structure and ground state.", "r²SCAN can give a metal moments that are too large, or that the real one lacks, and can choose the wrong order."], "caution": "The crystal's structure or ground state is in some doubt; see the notes after the results.", "structure": {"cell": {"a": 6.738}, "sites": [["Mo", "4a", 0, 0, 0], ["Mn", "16e", 0.6244, 0.6244, 0.6244], ["Ir", "4c", 0.25, 0.25, 0.25]], "relaxed_in": "r²SCAN", "starting_structure": "a calculated one from the Alexandria database"}, "values": {"unscreened_plasma_energy_of_free_electrons_eV": 2.84, "lowest_plasmon_eV": 10.87, "interband_onset_eV": null, "reflectance_percent": {"450 nm": 61, "550 nm": 63, "633 nm": 64, "650 nm": 64}, "permittivity_at_633_nm": {"ε1": -0.9, "ε2": 39}, "interband_ε2": {"0.5 eV": 86, "0.75 eV": 65, "1 eV": 44, "1.25 eV": 50, "1.5 eV": 50, "2 eV": 37, "3 eV": 24, "5 eV": 11}, "plasmonic_quality_−ε1/ε2_at_633_nm": 0.02, "colour_CIELAB": {"L*": 83, "a*": 0, "b*": 2, "C*": 2}, "sunlight_absorbed_by_an_opaque_piece_percent": 36, "daylight_through_a_10_nm_film_percent": 12, "width_of_hyperbolic_range_eV": null, "absorption_of_a_small_sphere_in_water_um2_per_um3": {"400 to 700 nm": 8.9, "700 to 1350 nm": 2.6}, "mean_interband_ε2_from_800_to_2500_nm": 56}, "ground_state": {"method": "r²SCAN", "program": "dft", "energy_above_hull_meV_per_atom": 284, "magnetic_order": "antiferromagnetic"}, "notes_on_the_results": {"notes": ["The mean ε₁ first rises through zero at 0.20 eV, but with an ε₂ of 189 that is too damped to count as a plasmon. The lowest zero that is sharp, or has little loss, is the plasmon at 10.87 eV.", "The mean ε₂ of the transitions between bands is already over 1 at 0.3 eV, the lowest energy that is looked at, so no onset is given. A clear window, in which it stays under 1 just above the plasmon, is looked for only where the plasmon lies under 5 eV.", "At 633 nm, by axis, ε is −5.6 + 42i at 45° from c, −5.6 + 42i at 45° from b and 8.5 + 32i along a. Depending on the polarisation, the reflectance runs from 58 to 67%, a contrast of 9 points.", "The absorption of a small sphere of it in water has no strong, clear peak between 0.5 and 5 eV, but rises to 44 μm² per μm³ by 5 eV. The sphere's plasmon needs ε₁ near −3.5 and a small ε₂.", "From 1.76 eV to 2.79 eV, ε₁ is negative for one polarisation and positive for another. But to count as hyperbolic it has to be larger in size than ε₂ in both, and no such range is 0.05 eV wide. Within that stretch it comes nearest at 2.16 eV, where ε is −7.3 + 34i at 45° from b and 11 + 34i along a.", "The order of its spins splits polarisations that the structure makes alike, so its contrast between polarisations and any hyperbolic range may owe something to that order, and aren't given as values.", "The remaining notes are on the crystal's structure and ground state.", "In its magnetic order, a distortion strains the crystal by up to 1.2% and shifts atoms by up to 0.01 Å, which is averaged out in the structure that is given."]}, "run_times": {"this_property": ["r²SCAN single point with independent-particle optics (6 atoms, 12×12×12 k-mesh, 102 bands, k·p interpolation between the k-points, spin-polarised): 92 s on 16 vCPUs (AMD EPYC)."]}}